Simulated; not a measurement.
{"formula": "Zr2AgGa3", "space_group": "Cm", "property": "optical response and colour of a metal", "method": {"name": "r²SCAN", "program": "dft", "known_error": "In our tests on 21 metals, its reflectance near 633 nm missed the measured one by 4 percentage points in the median, but by 19 to 28 in copper, TiN and AuAl₂, and in an earlier test by 38 in VN."}, "notes": ["The spectrum is that of independent particles, without local fields or spin–orbit coupling. The free electrons' damping isn't calculated, but taken as 0.1 eV. The transitions between bands are smeared by 0.1 eV, and their lifetimes, which would smooth peaks and dips, are left out.", "A reflectance is a flat surface's at normal incidence, and the colour is that of its mirror reflection in daylight. They and ε are means over polarisations. The film is free-standing and has that mean ε, and the sunlight is AM1.5G. The sphere is far smaller than the wavelength, and a value for a range is a mean over photon energy.", "The lowest plasmon is taken as the first energy at which ε₁ rises through zero with an ε₂ under 2, or under 5 if that zero is sharp. The strongest peak of energy loss can lie far higher. Over 8 eV ε₁ often grazes zero, so the plasmon can be many eV wide, and another zero could have counted. Its energy hasn't been tested against measurement."], "structure": {"cell": {"a": 10.052, "b": 4.187, "c": 6.661, "beta": 130.05}, "sites": [["Zr", "2a", 0, 0, 0], ["Zr", "2a", 0.0986, 0, 0.6079], ["Ag", "2a", 0.3839, 0, 0.2062], ["Ga", "2a", 0.3868, 0, 0.6144], ["Ga", "2a", 0.7055, 0, 0.4163], ["Ga", "2a", 0.7071, 0, -0.0057]], "relaxed_in": "r²SCAN", "starting_structure": "a guess, made by putting other elements into another crystal's structure, and relaxing or resizing it with learned potentials"}, "values": {"unscreened_plasma_energy_of_free_electrons_eV": 3.14, "least_unscreened_plasma_energy_over_polarisations_eV": 2.59, "polarisation_of_plasmon_and_onset": "in the direction in which the crystal conducts best", "lowest_plasmon_eV": 15.05, "interband_onset_eV": null, "reflectance_percent": {"450 nm": 50, "550 nm": 49, "633 nm": 50, "650 nm": 51}, "permittivity_at_633_nm": {"ε1": 5.3, "ε2": 20}, "interband_ε2": {"0.5 eV": 50, "0.75 eV": 44, "1 eV": 31, "1.25 eV": 24, "1.5 eV": 22, "2 eV": 20, "3 eV": 16, "5 eV": 13}, "colour_CIELAB": {"L*": 75, "a*": 1, "b*": 0, "C*": 1}, "sunlight_absorbed_by_an_opaque_piece_percent": 47, "daylight_through_a_10_nm_film_percent": 23, "width_of_hyperbolic_range_eV": 0.0, "absorption_of_a_small_sphere_in_water_um2_per_um3": {"400 to 700 nm": 13, "700 to 1350 nm": 5.2}, "mean_interband_ε2_from_800_to_2500_nm": 33}, "ground_state": {"method": "r²SCAN", "program": "dft", "energy_above_hull_meV_per_atom": 71, "magnetic_order": "none"}, "notes_on_the_results": {"notes": ["The free electrons' plasma energy is 3.14 eV (3.8 at 3° from c, 3.0 nearly perpendicular to the bc plane and 2.6 along b). The plasmon is given for light polarised in the direction in which the crystal conducts best. That polarisation's ε₁ first rises through zero at 0.52 eV, but with an ε₂ of 56 that is too damped to count as a plasmon. The lowest zero that is sharp, or has little loss, is the plasmon at 15.05 eV.", "For light polarised in the direction in which the crystal conducts best, the ε₂ of the transitions between bands is already over 1 at 0.3 eV, the lowest energy that is looked at, so no onset is given. A clear window, in which it stays under 1 just above the plasmon, is looked for only where the plasmon lies under 5 eV.", "At 633 nm, depending on the polarisation, the reflectance runs from 48 to 53%, a contrast of 4 points by the unrounded values.", "The absorption of a small sphere of it in water has no strong, clear peak between 0.5 and 5 eV, but rises to 42 μm² per μm³ by 5 eV. The sphere's plasmon needs ε₁ near −3.5 and a small ε₂.", "From 2.52 eV to 3.42 eV, ε₁ is negative for one polarisation and positive for another, and that is the widest of several such stretches. But to count as hyperbolic it has to be larger in size than ε₂ in both, and no such range is 0.05 eV wide. Within that stretch it comes nearest at 2.80 eV, where ε is −2.4 + 17i perpendicular to the bc plane and 6.2 + 19i along b."]}, "run_times": {"this_property": ["r²SCAN single point with independent-particle optics (6 atoms, 576 k-points, 144-point k-mesh for the optics, 85 bands, k·p interpolation between the k-points): 71 s on 4 vCPUs (AMD EPYC)."]}}